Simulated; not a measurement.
{"series": "dissociative adsorption, as the crystal changes (reaction: SiH₂Cl₂(g) → SiH₂Cl* + Cl*; face: (001)-2×1; cover of the other sites: H; strain: that of growth on Si; at the two atoms of one dimer (bare Ge and bare Ge))", "what_changes": "the crystal", "about": "These values are gathered from the members' own records, and the series may have further members that aren't given here. A pair of members is compared in the methods that have both. The methods disagree on it if two put it in opposite orders, each by more than any stated margin, and it's otherwise too close to tell if one is within that margin. Signs are counted likewise. A percentage is null where the mean size is within the margin. Agreement between methods doesn't show that they're right.", "quantities": [{"quantity": "the barrier from the lowest earlier minimum on the surface to the saddle, in eV", "methods_and_checks": [{"for": ["Si"], "about": "Plane-wave PAW DFT on slabs in the DFT code, with no zero-point terms. A learned potential proposed the structures, r²SCAN+rVV10 converged them, and any other method is a single point on those. This sort of step missed our check against measurements. Against 3 measured activation energies of hydrides' and HCl's sticking on Si(001) and Ge(001), with zero-point terms added and the lowest of our mechanisms for each, r²SCAN+rVV10 was off by 0.33 eV on average (98% of their mean size), and too low in each. On the same structures the error was 0.26 eV (77%) in HSE06-D3(BJ), 0.21 eV (62%) in rev-vdW-DF2, 0.19 eV (57%) in RPBE. An apparent activation energy of sticking is only a rough measure of the saddle's energy from the gas. RPBE has no dispersion term, so can put a state that dispersion binds, as it does a large adsorbed molecule, far too high. The methods' agreement is therefore also counted without it."}, {"for": ["Si₀.₅Ge₀.₅", "Si₀.₇₅Ge₀.₂₅"], "about": "Plane-wave PAW DFT on slabs in the DFT code, with no zero-point terms. A learned potential proposed the structures, r²SCAN+rVV10 converged them, and any other method is a single point on those. This sort of step missed our check against measurements. Against 3 measured activation energies of hydrides' and HCl's sticking on Si(001) and Ge(001), with zero-point terms added and the lowest of our mechanisms for each, r²SCAN+rVV10 was off by 0.33 eV on average (98% of their mean size), and too low in each. On the same structures the error was 0.26 eV (77%) in HSE06-D3(BJ), 0.21 eV (62%) in rev-vdW-DF2, 0.19 eV (57%) in RPBE. An apparent activation energy of sticking is only a rough measure of the saddle's energy from the gas. RPBE has no dispersion term, so can put a state that dispersion binds, as it does a large adsorbed molecule, far too high. The methods' agreement is therefore also counted without it. A value “on a cluster” is a hybrid's on the slab, corrected to the named method on a cluster that is cut from it, and so isn't independent of that hybrid's."}], "members": [{"member": "Si", "r²SCAN+rVV10": 0.29, "HSE06-D3(BJ)": 0.3, "rev-vdW-DF2": 0.38, "RPBE": 0.44, "ωB97M-V": 0.42}, {"member": "Si₀.₅Ge₀.₅", "r²SCAN+rVV10": 0.39, "HSE06-D3(BJ)": 0.44, "rev-vdW-DF2": 0.53, "RPBE": 0.43, "ωB97M-V on a cluster": 0.57}, {"member": "Si₀.₇₅Ge₀.₂₅", "r²SCAN+rVV10": 0.32, "HSE06-D3(BJ)": 0.33, "rev-vdW-DF2": 0.43, "RPBE": 0.5, "ωB97M-V on a cluster": 0.47}], "agreement": {"margin": 0.03, "all methods but RPBE and ωB97M-V on a cluster": {"on_each_member's_sign": {"agree": 3, "disagree": 0}, "on_each_pair's_order": {"agree": 2, "disagree": 0, "too_close_to_tell": 1}}, "all methods": {"on_each_member's_sign": {"agree": 3, "disagree": 0}, "on_each_pair's_order": {"agree": 0, "disagree": 1, "too_close_to_tell": 2}}, "HSE06-D3(BJ) against r²SCAN+rVV10": {"on_each_member's_sign": {"agree": 3, "disagree": 0}, "on_each_pair's_order": {"agree": 2, "disagree": 0, "too_close_to_tell": 1}, "mean_difference": 0.0233, "mean_absolute_difference_as_percent_of_the_mean_size": 7.0, "mean_absolute_difference_in_changes_between_members_as_percent_of_their_mean_size": 40.0}, "rev-vdW-DF2 against r²SCAN+rVV10": {"on_each_member's_sign": {"agree": 3, "disagree": 0}, "on_each_pair's_order": {"agree": 2, "disagree": 0, "too_close_to_tell": 1}, "mean_difference": 0.113, "mean_absolute_difference_as_percent_of_the_mean_size": 34.0, "mean_absolute_difference_in_changes_between_members_as_percent_of_their_mean_size": 50.0}, "RPBE against r²SCAN+rVV10": {"on_each_member's_sign": {"agree": 3, "disagree": 0}, "on_each_pair's_order": {"agree": 0, "disagree": 1, "too_close_to_tell": 2}, "mean_difference": 0.123, "mean_absolute_difference_as_percent_of_the_mean_size": 37.0, "mean_absolute_difference_in_changes_between_members_as_percent_of_their_mean_size": 140.0}, "ωB97M-V on a cluster against r²SCAN+rVV10": {"on_each_member's_sign": {"agree": 2, "disagree": 0}, "on_each_pair's_order": {"agree": 1, "disagree": 0}, "mean_difference": 0.165, "mean_absolute_difference_as_percent_of_the_mean_size": 46.5, "mean_absolute_difference_in_changes_between_members_as_percent_of_their_mean_size": 42.9}}}, {"quantity": "the largest rise on the whole way from the reactants to the products, any desorption included, in eV", "methods_and_checks": [{"for": ["Si"], "about": "Plane-wave PAW DFT on slabs in the DFT code, with no zero-point terms. A learned potential proposed the structures, r²SCAN+rVV10 converged them, and any other method is a single point on those. This sort of step missed our check against measurements. Against 3 measured activation energies of hydrides' and HCl's sticking on Si(001) and Ge(001), with zero-point terms added and the lowest of our mechanisms for each, r²SCAN+rVV10 was off by 0.33 eV on average (98% of their mean size), and too low in each. On the same structures the error was 0.26 eV (77%) in HSE06-D3(BJ), 0.21 eV (62%) in rev-vdW-DF2, 0.19 eV (57%) in RPBE. An apparent activation energy of sticking is only a rough measure of the saddle's energy from the gas. RPBE has no dispersion term, so can put a state that dispersion binds, as it does a large adsorbed molecule, far too high. The methods' agreement is therefore also counted without it."}, {"for": ["Si₀.₅Ge₀.₅", "Si₀.₇₅Ge₀.₂₅"], "about": "Plane-wave PAW DFT on slabs in the DFT code, with no zero-point terms. A learned potential proposed the structures, r²SCAN+rVV10 converged them, and any other method is a single point on those. This sort of step missed our check against measurements. Against 3 measured activation energies of hydrides' and HCl's sticking on Si(001) and Ge(001), with zero-point terms added and the lowest of our mechanisms for each, r²SCAN+rVV10 was off by 0.33 eV on average (98% of their mean size), and too low in each. On the same structures the error was 0.26 eV (77%) in HSE06-D3(BJ), 0.21 eV (62%) in rev-vdW-DF2, 0.19 eV (57%) in RPBE. An apparent activation energy of sticking is only a rough measure of the saddle's energy from the gas. RPBE has no dispersion term, so can put a state that dispersion binds, as it does a large adsorbed molecule, far too high. The methods' agreement is therefore also counted without it. A value “on a cluster” is a hybrid's on the slab, corrected to the named method on a cluster that is cut from it, and so isn't independent of that hybrid's."}], "members": [{"member": "Si", "r²SCAN+rVV10": 0.29, "HSE06-D3(BJ)": 0.3, "rev-vdW-DF2": 0.38, "RPBE": 0.52, "ωB97M-V": 0.42}, {"member": "Si₀.₅Ge₀.₅", "r²SCAN+rVV10": 0.39, "HSE06-D3(BJ)": 0.44, "rev-vdW-DF2": 0.53, "RPBE": 0.65, "ωB97M-V on a cluster": 0.57}, {"member": "Si₀.₇₅Ge₀.₂₅", "r²SCAN+rVV10": 0.32, "HSE06-D3(BJ)": 0.33, "rev-vdW-DF2": 0.43, "RPBE": 0.58, "ωB97M-V on a cluster": 0.47}], "agreement": {"margin": 0.03, "all methods but RPBE and ωB97M-V on a cluster": {"on_each_member's_sign": {"agree": 3, "disagree": 0}, "on_each_pair's_order": {"agree": 2, "disagree": 0, "too_close_to_tell": 1}}, "all methods": {"on_each_member's_sign": {"agree": 3, "disagree": 0}, "on_each_pair's_order": {"agree": 2, "disagree": 0, "too_close_to_tell": 1}}, "HSE06-D3(BJ) against r²SCAN+rVV10": {"on_each_member's_sign": {"agree": 3, "disagree": 0}, "on_each_pair's_order": {"agree": 2, "disagree": 0, "too_close_to_tell": 1}, "mean_difference": 0.0233, "mean_absolute_difference_as_percent_of_the_mean_size": 7.0, "mean_absolute_difference_in_changes_between_members_as_percent_of_their_mean_size": 40.0}, "rev-vdW-DF2 against r²SCAN+rVV10": {"on_each_member's_sign": {"agree": 3, "disagree": 0}, "on_each_pair's_order": {"agree": 2, "disagree": 0, "too_close_to_tell": 1}, "mean_difference": 0.113, "mean_absolute_difference_as_percent_of_the_mean_size": 34.0, "mean_absolute_difference_in_changes_between_members_as_percent_of_their_mean_size": 50.0}, "RPBE against r²SCAN+rVV10": {"on_each_member's_sign": {"agree": 3, "disagree": 0}, "on_each_pair's_order": {"agree": 2, "disagree": 0, "too_close_to_tell": 1}, "mean_difference": 0.25, "mean_absolute_difference_as_percent_of_the_mean_size": 75.0, "mean_absolute_difference_in_changes_between_members_as_percent_of_their_mean_size": 30.0}, "ωB97M-V on a cluster against r²SCAN+rVV10": {"on_each_member's_sign": {"agree": 2, "disagree": 0}, "on_each_pair's_order": {"agree": 1, "disagree": 0}, "mean_difference": 0.165, "mean_absolute_difference_as_percent_of_the_mean_size": 46.5, "mean_absolute_difference_in_changes_between_members_as_percent_of_their_mean_size": 42.9}}}, {"quantity": "the saddle's energy from the gas, in eV", "methods_and_checks": [{"for": ["Si"], "about": "Plane-wave PAW DFT on slabs in the DFT code, with no zero-point terms. A learned potential proposed the structures, r²SCAN+rVV10 converged them, and any other method is a single point on those. This sort of step missed our check against measurements. Against 3 measured activation energies of hydrides' and HCl's sticking on Si(001) and Ge(001), with zero-point terms added and the lowest of our mechanisms for each, r²SCAN+rVV10 was off by 0.33 eV on average (98% of their mean size), and too low in each. On the same structures the error was 0.26 eV (77%) in HSE06-D3(BJ), 0.21 eV (62%) in rev-vdW-DF2, 0.19 eV (57%) in RPBE. An apparent activation energy of sticking is only a rough measure of the saddle's energy from the gas. RPBE has no dispersion term, so can put a state that dispersion binds, as it does a large adsorbed molecule, far too high. The methods' agreement is therefore also counted without it."}, {"for": ["Si₀.₅Ge₀.₅", "Si₀.₇₅Ge₀.₂₅"], "about": "Plane-wave PAW DFT on slabs in the DFT code, with no zero-point terms. A learned potential proposed the structures, r²SCAN+rVV10 converged them, and any other method is a single point on those. This sort of step missed our check against measurements. Against 3 measured activation energies of hydrides' and HCl's sticking on Si(001) and Ge(001), with zero-point terms added and the lowest of our mechanisms for each, r²SCAN+rVV10 was off by 0.33 eV on average (98% of their mean size), and too low in each. On the same structures the error was 0.26 eV (77%) in HSE06-D3(BJ), 0.21 eV (62%) in rev-vdW-DF2, 0.19 eV (57%) in RPBE. An apparent activation energy of sticking is only a rough measure of the saddle's energy from the gas. RPBE has no dispersion term, so can put a state that dispersion binds, as it does a large adsorbed molecule, far too high. The methods' agreement is therefore also counted without it. A value “on a cluster” is a hybrid's on the slab, corrected to the named method on a cluster that is cut from it, and so isn't independent of that hybrid's."}], "members": [{"member": "Si", "r²SCAN+rVV10": -0.13, "HSE06-D3(BJ)": -0.23, "rev-vdW-DF2": -0.01, "RPBE": 0.52, "ωB97M-V": -0.1}, {"member": "Si₀.₅Ge₀.₅", "r²SCAN+rVV10": -0.04, "HSE06-D3(BJ)": -0.15, "rev-vdW-DF2": 0.11, "RPBE": 0.65, "ωB97M-V on a cluster": -0.01}, {"member": "Si₀.₇₅Ge₀.₂₅", "r²SCAN+rVV10": -0.09, "HSE06-D3(BJ)": -0.2, "rev-vdW-DF2": 0.04, "RPBE": 0.58, "ωB97M-V on a cluster": -0.06}], "agreement": {"margin": 0.03, "all methods but RPBE and ωB97M-V on a cluster": {"on_each_member's_sign": {"agree": 0, "disagree": 2, "too_close_to_tell": 1}, "on_each_pair's_order": {"agree": 2, "disagree": 0, "too_close_to_tell": 1}}, "all methods": {"on_each_member's_sign": {"agree": 0, "disagree": 3}, "on_each_pair's_order": {"agree": 2, "disagree": 0, "too_close_to_tell": 1}}, "HSE06-D3(BJ) against r²SCAN+rVV10": {"on_each_member's_sign": {"agree": 3, "disagree": 0}, "on_each_pair's_order": {"agree": 2, "disagree": 0, "too_close_to_tell": 1}, "mean_difference": -0.107, "mean_absolute_difference_as_percent_of_the_mean_size": 123.1, "mean_absolute_difference_in_changes_between_members_as_percent_of_their_mean_size": 11.1}, "rev-vdW-DF2 against r²SCAN+rVV10": {"on_each_member's_sign": {"agree": 0, "disagree": 2, "too_close_to_tell": 1}, "on_each_pair's_order": {"agree": 3, "disagree": 0}, "mean_difference": 0.133, "mean_absolute_difference_as_percent_of_the_mean_size": 153.8, "mean_absolute_difference_in_changes_between_members_as_percent_of_their_mean_size": 33.3}, "RPBE against r²SCAN+rVV10": {"on_each_member's_sign": {"agree": 0, "disagree": 3}, "on_each_pair's_order": {"agree": 3, "disagree": 0}, "mean_difference": 0.67, "mean_absolute_difference_as_percent_of_the_mean_size": 773.1, "mean_absolute_difference_in_changes_between_members_as_percent_of_their_mean_size": 44.4}, "ωB97M-V on a cluster against r²SCAN+rVV10": {"on_each_member's_sign": {"agree": 1, "disagree": 0, "too_close_to_tell": 1}, "on_each_pair's_order": {"agree": 1, "disagree": 0}, "mean_difference": 0.03, "mean_absolute_difference_as_percent_of_the_mean_size": 46.2, "mean_absolute_difference_in_changes_between_members_as_percent_of_their_mean_size": 0.0}}}, {"quantity": "the adsorption energy, in eV", "methods_and_checks": [{"for": ["Si"], "about": "Plane-wave PAW DFT on slabs in the DFT code, with no zero-point terms. A learned potential proposed the structures, r²SCAN+rVV10 converged them, and any other method is a single point on those. This sort of step missed our check against measurements. Against 3 measured activation energies of hydrides' and HCl's sticking on Si(001) and Ge(001), with zero-point terms added and the lowest of our mechanisms for each, r²SCAN+rVV10 was off by 0.33 eV on average (98% of their mean size), and too low in each. On the same structures the error was 0.26 eV (77%) in HSE06-D3(BJ), 0.21 eV (62%) in rev-vdW-DF2, 0.19 eV (57%) in RPBE. An apparent activation energy of sticking is only a rough measure of the saddle's energy from the gas. RPBE has no dispersion term, so can put a state that dispersion binds, as it does a large adsorbed molecule, far too high. The methods' agreement is therefore also counted without it."}, {"for": ["Si₀.₅Ge₀.₅", "Si₀.₇₅Ge₀.₂₅"], "about": "Plane-wave PAW DFT on slabs in the DFT code, with no zero-point terms. A learned potential proposed the structures, r²SCAN+rVV10 converged them, and any other method is a single point on those. This sort of step missed our check against measurements. Against 3 measured activation energies of hydrides' and HCl's sticking on Si(001) and Ge(001), with zero-point terms added and the lowest of our mechanisms for each, r²SCAN+rVV10 was off by 0.33 eV on average (98% of their mean size), and too low in each. On the same structures the error was 0.26 eV (77%) in HSE06-D3(BJ), 0.21 eV (62%) in rev-vdW-DF2, 0.19 eV (57%) in RPBE. An apparent activation energy of sticking is only a rough measure of the saddle's energy from the gas. RPBE has no dispersion term, so can put a state that dispersion binds, as it does a large adsorbed molecule, far too high. The methods' agreement is therefore also counted without it. A value “on a cluster” is a hybrid's on the slab, corrected to the named method on a cluster that is cut from it, and so isn't independent of that hybrid's."}], "members": [{"member": "Si", "r²SCAN+rVV10": -0.41, "HSE06-D3(BJ)": -0.53, "rev-vdW-DF2": -0.39, "RPBE": 0.08, "ωB97M-V": -0.53}, {"member": "Si₀.₅Ge₀.₅", "r²SCAN+rVV10": -0.43, "HSE06-D3(BJ)": -0.59, "rev-vdW-DF2": -0.42, "RPBE": 0.22, "ωB97M-V on a cluster": -0.58}, {"member": "Si₀.₇₅Ge₀.₂₅", "r²SCAN+rVV10": -0.41, "HSE06-D3(BJ)": -0.53, "rev-vdW-DF2": -0.39, "RPBE": 0.08, "ωB97M-V on a cluster": -0.53}], "agreement": {"margin": 0.03, "all methods but RPBE and ωB97M-V on a cluster": {"on_each_member's_sign": {"agree": 3, "disagree": 0}, "on_each_pair's_order": {"agree": 0, "disagree": 0, "too_close_to_tell": 3}}, "all methods": {"on_each_member's_sign": {"agree": 0, "disagree": 3}, "on_each_pair's_order": {"agree": 0, "disagree": 2, "too_close_to_tell": 1}}, "HSE06-D3(BJ) against r²SCAN+rVV10": {"on_each_member's_sign": {"agree": 3, "disagree": 0}, "on_each_pair's_order": {"agree": 0, "disagree": 0, "too_close_to_tell": 3}, "mean_difference": -0.133, "mean_absolute_difference_as_percent_of_the_mean_size": 32.0, "mean_absolute_difference_in_changes_between_members_as_percent_of_their_mean_size": null}, "rev-vdW-DF2 against r²SCAN+rVV10": {"on_each_member's_sign": {"agree": 3, "disagree": 0}, "on_each_pair's_order": {"agree": 0, "disagree": 0, "too_close_to_tell": 3}, "mean_difference": 0.0167, "mean_absolute_difference_as_percent_of_the_mean_size": 4.0, "mean_absolute_difference_in_changes_between_members_as_percent_of_their_mean_size": null}, "RPBE against r²SCAN+rVV10": {"on_each_member's_sign": {"agree": 0, "disagree": 3}, "on_each_pair's_order": {"agree": 0, "disagree": 0, "too_close_to_tell": 3}, "mean_difference": 0.543, "mean_absolute_difference_as_percent_of_the_mean_size": 130.4, "mean_absolute_difference_in_changes_between_members_as_percent_of_their_mean_size": null}, "ωB97M-V on a cluster against r²SCAN+rVV10": {"on_each_member's_sign": {"agree": 2, "disagree": 0}, "on_each_pair's_order": {"agree": 0, "disagree": 0, "too_close_to_tell": 1}, "mean_difference": -0.135, "mean_absolute_difference_as_percent_of_the_mean_size": 32.1, "mean_absolute_difference_in_changes_between_members_as_percent_of_their_mean_size": null}}}, {"quantity": "the reaction energy, in eV", "methods_and_checks": [{"for": ["Si"], "about": "Plane-wave PAW DFT on slabs in the DFT code, with no zero-point terms. A learned potential proposed the structures, r²SCAN+rVV10 converged them, and any other method is a single point on those. This sort of step missed our check against measurements. Against 3 measured activation energies of hydrides' and HCl's sticking on Si(001) and Ge(001), with zero-point terms added and the lowest of our mechanisms for each, r²SCAN+rVV10 was off by 0.33 eV on average (98% of their mean size), and too low in each. On the same structures the error was 0.26 eV (77%) in HSE06-D3(BJ), 0.21 eV (62%) in rev-vdW-DF2, 0.19 eV (57%) in RPBE. An apparent activation energy of sticking is only a rough measure of the saddle's energy from the gas. RPBE has no dispersion term, so can put a state that dispersion binds, as it does a large adsorbed molecule, far too high. The methods' agreement is therefore also counted without it."}, {"for": ["Si₀.₅Ge₀.₅", "Si₀.₇₅Ge₀.₂₅"], "about": "Plane-wave PAW DFT on slabs in the DFT code, with no zero-point terms. A learned potential proposed the structures, r²SCAN+rVV10 converged them, and any other method is a single point on those. This sort of step missed our check against measurements. Against 3 measured activation energies of hydrides' and HCl's sticking on Si(001) and Ge(001), with zero-point terms added and the lowest of our mechanisms for each, r²SCAN+rVV10 was off by 0.33 eV on average (98% of their mean size), and too low in each. On the same structures the error was 0.26 eV (77%) in HSE06-D3(BJ), 0.21 eV (62%) in rev-vdW-DF2, 0.19 eV (57%) in RPBE. An apparent activation energy of sticking is only a rough measure of the saddle's energy from the gas. RPBE has no dispersion term, so can put a state that dispersion binds, as it does a large adsorbed molecule, far too high. The methods' agreement is therefore also counted without it. A value “on a cluster” is a hybrid's on the slab, corrected to the named method on a cluster that is cut from it, and so isn't independent of that hybrid's."}], "members": [{"member": "Si", "r²SCAN+rVV10": -1.68, "HSE06-D3(BJ)": -1.87, "rev-vdW-DF2": -1.44, "RPBE": -0.86, "ωB97M-V": -1.79}, {"member": "Si₀.₅Ge₀.₅", "r²SCAN+rVV10": -1.63, "HSE06-D3(BJ)": -1.83, "rev-vdW-DF2": -1.33, "RPBE": -0.69}, {"member": "Si₀.₇₅Ge₀.₂₅", "r²SCAN+rVV10": -1.64, "HSE06-D3(BJ)": -1.83, "rev-vdW-DF2": -1.38, "RPBE": -0.8, "ωB97M-V on a cluster": -1.74}], "agreement": {"margin": 0.03, "all methods but RPBE and ωB97M-V on a cluster": {"on_each_member's_sign": {"agree": 3, "disagree": 0}, "on_each_pair's_order": {"agree": 2, "disagree": 0, "too_close_to_tell": 1}}, "all methods": {"on_each_member's_sign": {"agree": 3, "disagree": 0}, "on_each_pair's_order": {"agree": 2, "disagree": 0, "too_close_to_tell": 1}}, "HSE06-D3(BJ) against r²SCAN+rVV10": {"on_each_member's_sign": {"agree": 3, "disagree": 0}, "on_each_pair's_order": {"agree": 2, "disagree": 0, "too_close_to_tell": 1}, "mean_difference": -0.193, "mean_absolute_difference_as_percent_of_the_mean_size": 11.7, "mean_absolute_difference_in_changes_between_members_as_percent_of_their_mean_size": 20.0}, "rev-vdW-DF2 against r²SCAN+rVV10": {"on_each_member's_sign": {"agree": 3, "disagree": 0}, "on_each_pair's_order": {"agree": 2, "disagree": 0, "too_close_to_tell": 1}, "mean_difference": 0.267, "mean_absolute_difference_as_percent_of_the_mean_size": 16.2, "mean_absolute_difference_in_changes_between_members_as_percent_of_their_mean_size": 120.0}, "RPBE against r²SCAN+rVV10": {"on_each_member's_sign": {"agree": 3, "disagree": 0}, "on_each_pair's_order": {"agree": 2, "disagree": 0, "too_close_to_tell": 1}, "mean_difference": 0.867, "mean_absolute_difference_as_percent_of_the_mean_size": 52.5, "mean_absolute_difference_in_changes_between_members_as_percent_of_their_mean_size": 240.0}}}]}